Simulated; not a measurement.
{"formula": "Li4PbCrO6", "space_group": "C2", "property": "orbital make-up of the electronic states", "method": {"name": "r²SCAN, with Löwdin's projections of the states", "program": "our DFT code", "known_error": "In our tests on 61 crystals, our DFT code and VASP agreed within 0.05 eV on a centre and 1 point on a share nine times in ten, but another choice of orbitals often changes a share by 10 to 60% of itself, and typically moves a centre by 0.1 eV, or by 0.3 for an early metal's d and 0.7 for a metal's p."}, "notes": ["Our DFT code projects the states on free atoms' orbitals, made orthogonal by Löwdin's method, and our own script averages over energy, so counts and shares are approximate.", "A shell's centre is the mean energy of the middle 80% of its filled states, over all its element's atoms, and its marks are the means around their 10% and 90% points. Its count includes its share of the bonds, so a formally empty shell has one too.", "What a shell has below the lowest energy that is counted, as in the 2s bands of N, O and F, is left out, so its count can be short.", "Energies are from the valence-band top, and states are counted down to −12 eV, or −17 for Pb 6s. A shell may have gaps between its marks, so its centre is a mean and needn't be a level. Weight in a distant band can pull a mark far out, and the centre too.", "The shares of the highest filled and the lowest empty state are means over any states that are degenerate with them. Those within 0.3 eV can differ, since a flatter band nearby can outweigh that state.", "The rest of the states lies in shells that aren't named, such as most elements' outer s, or in no orbital, as between the atoms. Most metals' empty p shells aren't projected on, so their neighbours' counts and shares take in part of that weight.", "These states are calculated without spin–orbit coupling, which would split Pb 6p.", "The remaining notes are on the crystal's structure and ground state.", "r²SCAN can choose the wrong magnetic order, or give one to a crystal that really has none."], "caution": "The crystal's structure or ground state is in some doubt; see the notes after the results.", "values": {"filled_shells": {"Pb 6s": {"electrons_per_atom": 0.9, "centre_eV": -7.49, "lower_mark_eV": -7.8, "upper_mark_eV": -3.8}, "Pb 6p": {"electrons_per_atom": 0.9, "centre_eV": -4.26, "lower_mark_eV": -5.1, "upper_mark_eV": -2.1}, "Cr 3d": {"electrons_per_atom": 3.9, "centre_eV": -2.82, "lower_mark_eV": -5.0, "upper_mark_eV": -0.1}, "O 2p": {"electrons_per_atom": 5.1, "centre_eV": -2.71, "lower_mark_eV": -4.8, "upper_mark_eV": -1.1}}, "shares_within_0.3_eV_of_the_valence_band_top_percent": {"Cr 3d": 55, "O 2p": 37, "Pb 6s": 2, "Pb 6p": 1, "the rest": 4}, "shares_within_0.3_eV_of_the_conduction_band_bottom_percent": {"Cr 3d": 64, "O 2p": 30, "Pb 6s": 1, "Pb 6p": 1, "the rest": 4}, "shares_of_the_highest_filled_state_percent": {"Cr 3d": 52, "O 2p": 42, "Pb 6s": 2, "Pb 6p": 1, "the rest": 4}, "shares_of_the_lowest_empty_state_percent": {"Cr 3d": 64, "O 2p": 28, "Pb 6s": 2, "Pb 6p": 1, "the rest": 5}}, "structure": {"cell": {"a": 5.261, "b": 9.222, "c": 5.128, "beta": 108.56}, "sites": [["Li", "2a", 0, 0, 0], ["Li", "2a", 0, 0.2837, 0], ["Li", "2a", 0, 0.6782, 0], ["Li", "2b", 0, 0.8088, 0.5], ["Pb", "2b", 0, 0.4845, 0.5], ["Cr", "2b", 0, 0.1469, 0.5], ["O", "4c", 0.2362, 0.1517, 0.269], ["O", "4c", 0.2182, 0.0146, 0.7341], ["O", "4c", 0.2194, 0.3058, 0.7322]], "relaxed_in": "r²SCAN", "starting_structure": "a calculated one from the Open Quantum Materials Database"}, "ground_state": {"method": "r²SCAN", "program": "our DFT code", "energy_above_hull_meV_per_atom": 88, "magnetic_order": "antiferromagnetic"}, "notes_on_the_results": {"notes": ["The remaining notes are on the crystal's structure and ground state.", "Without a U, the gap in r²SCAN of a compound with moments on an open d shell can be several times too narrow."]}, "run_times": {"this_property": ["Our DFT code, r²SCAN single point with density of states (24 atoms, 144 k-points, 924-point k-mesh for the density of states, spin-polarised): 3.0 min on 16 vCPUs (Intel Xeon)."]}}